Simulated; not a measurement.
{"formula": "PdZn5", "space_group": "Cmmm", "property": "electric field gradients and quadrupole couplings", "method": {"name": "r²SCAN", "program": "our DFT code", "known_error": "In our tests on 74 crystals, 83 quadrupole couplings of various elements lay typically 10% from the measured ones, and within 25% four times in five, though small ones can be far off."}, "notes": ["The gradients are for atoms at rest. Vzz is the tensor's principal value of largest size. A coupling is the size of eQVzz/h, for the isotope's tabulated quadrupole moment Q (Stone, IAEA, INDC(NDS)-0833, 2021). A site's number counts its element's sites in the structure's order.", "The gradient at Pd is what is left of large parts that cancel. In our repeats of gradients over 0.3 × 10²¹ V/m² that passed our other checks, our DFT code's and VASP's sizes differed by over a quarter at 3 of 36 sites of Pd and 12 of 55 of Pt."], "caution": "Some of these results are doubtful; see the notes after them.", "structure": {"cell": {"a": 3.804, "b": 11.564, "c": 3.787}, "sites": [["Pd", "2a", 0, 0, 0], ["Zn", "2c", 0.5, 0, 0.5], ["Zn", "4i", 0, 0.3335, 0], ["Zn", "4j", 0, 0.1681, 0.5]], "relaxed_in": "r²SCAN", "starting_structure": "a calculated one from the Alexandria database"}, "values": {"sites": {"Pd": {"Vzz_1e21_V_per_m2": -0.92, "asymmetry": 0.13, "isotope": "105Pd", "quadrupole_coupling_size_MHz": 14.6, "highest_NQR_line_MHz": 4.38}, "Zn1": {"Vzz_1e21_V_per_m2": 3.15, "asymmetry": 0.08, "Vzz_axis": "along b", "isotope": "67Zn", "quadrupole_coupling_size_MHz": 9.3, "highest_NQR_line_MHz": 2.79}, "Zn2": {"Vzz_1e21_V_per_m2": 0.92, "asymmetry": 0.11, "Vzz_axis": "along c", "isotope": "67Zn", "quadrupole_coupling_size_MHz": 2.7, "highest_NQR_line_MHz": 0.809}, "Zn3": {"Vzz_1e21_V_per_m2": -1.31, "asymmetry": 0.82, "Vzz_axis": "along b", "isotope": "67Zn", "quadrupole_coupling_size_MHz": 3.86, "highest_NQR_line_MHz": 1.05}}}, "ground_state": {"method": "r²SCAN", "program": "our DFT code", "energy_above_hull_meV_per_atom": 33, "magnetic_order": "none"}, "notes_on_the_results": {"notes": ["At Zn2, a coarser mesh of k-points changes the gradient by 7%.", "At Pd, a coarser mesh of k-points may change the gradient by up to a quarter, or by 0.04 × 10²¹ V/m² where it is small.", "Where the asymmetry is near 1, Vzz's sign and axis say little.", "The remaining notes are on the crystal's structure and ground state.", "Another structure of this formula, one from Alexandria in space group P-62m, lies 9 meV per atom below the crystal."]}, "run_times": {"this_property": ["Our DFT code, r²SCAN single point with electric field gradients (6 atoms, 4,500 k-points): 14 s on 16 vCPUs (AMD EPYC).", "Our DFT code, r²SCAN single point with electric field gradients (6 atoms, 2,304 k-points): 36 s on 4 vCPUs (AMD EPYC).", "Together these used 6.1 vCPU-minutes."]}}